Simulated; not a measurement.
{"formula": "TiSeS", "space_group": "P2/m", "property": "orbital make-up of the electronic states", "method": {"name": "r²SCAN+rVV10, with Löwdin's projections of the states", "program": "our DFT code", "known_error": "In our tests on 61 crystals, our DFT code and VASP agreed within 0.05 eV on a centre and 1 point on a share nine times in ten, but another choice of orbitals often changes a share by 10 to 60% of itself, and typically moves a centre by 0.1 eV, or by 0.3 for an early metal's d and 0.7 for a metal's p."}, "notes": ["Our DFT code projects the states on free atoms' orbitals, made orthogonal by Löwdin's method, and our own script averages over energy, so counts and shares are approximate.", "A shell's centre is the mean energy of the middle 80% of its filled states, over all its element's atoms, and its marks are the means around their 10% and 90% points. Its count includes its share of the bonds, so a formally empty shell has one too.", "Energies are from the Fermi level, and states are counted down to −17 eV. A shell may have gaps between its marks, so its centre is a mean and needn't be a level. Weight in a distant band can pull a mark far out, and the centre too.", "Densities of states are of both spins, and are converged to about 5%, except beside narrow peaks and in dips. Those at the Fermi level are averaged over about 0.1 eV, so beside a steep edge they take in its tail.", "The rest of the states lies in shells that aren't named, such as most elements' outer s, or in no orbital, as between the atoms. Most metals' empty p shells aren't projected on, so their neighbours' counts and shares take in part of that weight.", "These states are calculated without spin–orbit coupling, which would split Se 4p."], "values": {"filled_shells": {"Ti 3d": {"electrons_per_atom": 2.6, "centre_eV": -3.19, "lower_mark_eV": null, "upper_mark_eV": -1.5}, "Se 4p": {"electrons_per_atom": 4.4, "centre_eV": -2.87, "lower_mark_eV": -4.8, "upper_mark_eV": -1.2}, "S 3p": {"electrons_per_atom": 4.6, "centre_eV": -3.26, "lower_mark_eV": -4.9, "upper_mark_eV": -1.5}}, "states_at_the_fermi_level_per_eV_per_atom": 0.097, "mean_states_per_eV_per_atom_in_ranges_from_the_fermi_level": {"−1.5 to 0 eV": 0.33, "−0.3 to 0 eV": 0.089, "0 to 0.3 eV": 0.23, "0 to 1.5 eV": 0.71}, "shares_at_the_fermi_level_percent": {"Ti 3d": 62, "Se 4p": 23, "S 3p": 12, "the rest": 4}, "states_at_the_fermi_level_per_eV_per_atom_of_its_element": {"Ti 3d": 0.18, "Se 4p": 0.066, "S 3p": 0.034}}, "structure": {"cell": {"a": 6.017, "b": 3.469, "c": 5.955, "beta": 90.99}, "sites": [["Ti", "1a", 0, 0, 0], ["Ti", "1e", 0.5, 0.5, 0], ["Se", "2m", 0.329, 0, 0.7372], ["S", "2n", 0.1713, 0.5, 0.2295]], "relaxed_in": "r²SCAN+rVV10", "starting_structure": "a calculated one from the Open Quantum Materials Database"}, "ground_state": {"method": "r²SCAN+rVV10", "program": "our DFT code", "energy_above_hull_meV_per_atom": 6, "magnetic_order": "none"}, "notes_on_the_results": {"notes": ["Part of Ti 3d lies far down, among the s bands, which pull its lower mark down to −7.8 eV, so that isn't given as a value.", "Within 1.5 eV of the Fermi level the density of states, per eV and atom and averaged over about 0.1 eV, is highest (2.37) at the upper end of that range. Within 1.5 eV of the Fermi level it is lowest (0.067) at −0.05 eV.", "The remaining notes are on the crystal's structure and ground state.", "The crystal lies 6 meV per atom above another structure of this formula, one from the Materials Project in space group P3m1."]}, "run_times": {"this_property": ["Our DFT code, r²SCAN+rVV10 single point with density of states (6 atoms, 360 k-points, 2,299-point k-mesh for the density of states): 22 s on 16 vCPUs (Intel Xeon)."]}}